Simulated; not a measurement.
{"material": "AlN with Li on 4.17% of the cation sites and Si on 8.33% of the cation sites, stress-free", "series": ["AlN with 2 Li on cation sites and 4 X on cation sites, in a cell of 48 formula units, stress-free: the element X changes", "AlN with n Li on cation sites and 2n Si on cation sites, in a cell of 48 formula units, stress-free: the number n changes"], "method": "Plane-wave PAW DFT in our DFT code, with static nuclei, in a neutral periodic cell of 48 formula units, Al42Si4Li2N48. Structures were searched with the learned potential PET-MAD, which also proposed the steps, and relaxed on r²SCAN+rVV10's forces at the k-point (¼, ¼, ¼). Values in r²SCAN, PBEsol and LDA are each relaxed again in that functional, on its own lattice, and HSE06's are single points on the r²SCAN+rVV10 structures. Energies, gaps and charges are taken on four k-points that include Γ, after a search for lower electronic states, which also tries spin in the main method, and in the others if the gap is narrow. A gap is between the last filled and the first empty level there, a defect's included. The smooth cutoff is centred at 570 eV, or 510 eV in HSE06. The cell's size and c/a are free, and it keeps its hexagonal or cubic shape. The cations are in one fixed quasi-random arrangement. Coordinations are Hoppe's effective ones, with their weighted bond lengths. The layered structure is the wurtzite's own cell, relaxed with each column's mean buckling held at zero, so it needn't be a minimum. Rock salt and zinc blende have a quasi-random arrangement of their own. Two cells' levels are lined up by the mean electrostatic potential at their N atoms. There is no vibrational, surface or interface energy.", "known_errors": ["The checks against measurements give mean differences, for r²SCAN+rVV10 unless another method is named. Our marks were set beforehand. A value's is in brackets, and changes between compositions or stresses have to be within 50% of their size, with 80% going the right way.", "The lattice constant a, against AlScN and GaScN films: 0.8% off on 13 values (mark 1%); the changes are 31% off; 9 of 9 go the right way. This met our marks.", "The ratio c/a, against AlScN, AlBN, GaScN and ZnMgO films: 0.9% off on 20 values (mark 1.5%); the changes are 33% off; 12 of 12 go the right way. This met our marks.", "The HSE06 gap, against AlScN, AlBN, AlYN and ZnMgO films: 12% off on 13 values (mark 10%); the changes are 39% off; 7 of 8 go the right way. This missed our marks.", "The dopant's share past which rock salt is lower than wurtzite, against where it first appears in films: 33% off on 4 values (mark 25%). This missed our marks. It's 49% against 35 to 40% in AlScN, 37% against 58% in ZnMgO, and 19% against 30% in AlCrN.", "Other dopants weren't checked, nor the effects of vacancies or strain.", "VASP's r²SCAN+rVV10 differs by 1% on 7 energies (of 339 meV per formula unit on average).", "In undoped crystals, on 33 energies (of 350 meV per formula unit on average), the differences from the RPA are 3% for r²SCAN+rVV10, 5% for r²SCAN, 9% for PBEsol, 6% for LDA and 4% for HSE06.", "A doped cell's stress-free phases are searched twice, the second time harder. So a lower form may remain.", "Another quasi-random arrangement of the dopants changed 36 energies between phases by 5% on average, and 27 meV per formula unit at most."], "energy_over_the_wurtzite_phase_meV_per_formula_unit": {"layered hexagonal (held flat)": {"r²SCAN+rVV10": 226.5, "r²SCAN": 236.4, "PBEsol": 190.3, "LDA": 186.9, "HSE06": 223.7, "methods_agree_on_the_sign": "yes"}, "rock salt": {"r²SCAN+rVV10": 330.6, "r²SCAN": 371.4, "PBEsol": 232.4, "LDA": 217.8, "HSE06": 319.4, "methods_agree_on_the_sign": "yes"}, "zinc blende": {"r²SCAN+rVV10": 75.7, "r²SCAN": 75.9, "PBEsol": 70.7, "LDA": 72.2, "HSE06": 80.3, "methods_agree_on_the_sign": "yes"}}, "lowest_of_these": {"r²SCAN+rVV10": "wurtzite", "r²SCAN": "wurtzite", "PBEsol": "wurtzite", "LDA": "wurtzite", "HSE06": "wurtzite"}, "changes": {"from": "AlN, stress-free", "the layered hexagonal (held flat) phase's energy over the wurtzite phase's, in meV per formula unit": {"r²SCAN+rVV10": 9.1, "r²SCAN": 9.0, "PBEsol": 5.6, "LDA": 5.7, "HSE06": 7.8, "methods_agree_on_the_sign": "yes"}, "the rock salt phase's energy over the wurtzite phase's, in meV per formula unit": {"r²SCAN+rVV10": 29.7, "r²SCAN": 29.2, "PBEsol": 23.7, "LDA": 23.8, "HSE06": 29.0, "methods_agree_on_the_sign": "yes"}, "the zinc blende phase's energy over the wurtzite phase's, in meV per formula unit": {"r²SCAN+rVV10": 27.8, "r²SCAN": 27.6, "PBEsol": 26.2, "LDA": 27.1, "HSE06": 28.0, "methods_agree_on_the_sign": "yes"}, "the wurtzite phase's gap, in eV": {"r²SCAN+rVV10": -1.0, "r²SCAN": -1.0, "PBEsol": -0.9, "LDA": -0.93, "HSE06": -0.96, "methods_agree_on_the_sign": "yes"}, "the wurtzite phase's last filled and first empty levels, in eV": {"HSE06": [0.99, 0.03]}}, "phases": {"wurtzite": {"search": "PET-MAD relaxed 51 starts, of which 51 kept this phase, and r²SCAN+rVV10 refined 2.", "r²SCAN+rVV10": {"a_A": 3.095, "c_A": 4.954, "c_over_a": 1.601, "mean_u": 0.3815, "least_and_most_buckling_of_a_column_A": [0.5, 0.65], "volume_per_cation_site_A3": 20.55, "by_element": {"Al": {"coordination": 3.9, "bond_A": 1.884, "bader_charge_e": 2.5}, "Si": {"coordination": 4.0, "bond_A": 1.77, "bader_charge_e": 3.16}, "Li": {"coordination": 3.8, "bond_A": 1.997, "bader_charge_e": 0.87}, "N": {"coordination": 3.9, "bond_A": 1.874, "bader_charge_e": -2.49}}}, "r²SCAN": {"a_A": 3.099, "c_A": 4.961}, "PBEsol": {"a_A": 3.104, "c_A": 4.964}, "LDA": {"a_A": 3.08, "c_A": 4.926}, "gap_eV": {"r²SCAN+rVV10": 3.89, "r²SCAN": 3.9, "PBEsol": 3.21, "LDA": 3.49, "HSE06": 4.67}}, "layered hexagonal (held flat)": {"r²SCAN+rVV10": {"a_A": 3.281, "c_A": 4.12, "c_over_a": 1.255, "mean_u": 0.5, "least_and_most_buckling_of_a_column_A": [0.0, 0.0], "volume_per_cation_site_A3": 19.21, "by_element": {"Al": {"coordination": 4.7, "bond_A": 1.94, "bader_charge_e": 2.53}, "Si": {"coordination": 4.4, "bond_A": 1.821, "bader_charge_e": 3.17}, "Li": {"coordination": 4.7, "bond_A": 2.055, "bader_charge_e": 0.87}, "N": {"coordination": 4.6, "bond_A": 1.931, "bader_charge_e": -2.51}}}, "r²SCAN": {"a_A": 3.285, "c_A": 4.125}, "PBEsol": {"a_A": 3.294, "c_A": 4.126}, "LDA": {"a_A": 3.269, "c_A": 4.087}, "gap_eV": {"r²SCAN+rVV10": 3.85, "r²SCAN": 3.88, "PBEsol": 3.12, "LDA": 3.16, "HSE06": 4.53}, "last_filled_and_first_empty_levels'_shifts_from_the_wurtzite_phase_eV": {"HSE06": [0.35, 0.21]}}, "rock salt": {"search": "PET-MAD relaxed 51 starts, of which 51 kept this phase, and r²SCAN+rVV10 refined 2.", "r²SCAN+rVV10": {"a_A": 4.026, "volume_per_cation_site_A3": 16.32, "by_element": {"Al": {"coordination": 5.9, "bond_A": 2.011, "bader_charge_e": 2.54}, "Li": {"coordination": 6.0, "bond_A": 2.104, "bader_charge_e": 0.88}, "Si": {"coordination": 5.7, "bond_A": 1.913, "bader_charge_e": 3.16}, "N": {"coordination": 5.8, "bond_A": 2.004, "bader_charge_e": -2.52}}}, "r²SCAN": {"a_A": 4.031}, "PBEsol": {"a_A": 4.037}, "LDA": {"a_A": 4.003}, "gap_eV": {"r²SCAN+rVV10": 4.38, "r²SCAN": 4.38, "PBEsol": 3.56, "LDA": 3.67, "HSE06": 5.07}, "last_filled_and_first_empty_levels'_shifts_from_the_wurtzite_phase_eV": {"HSE06": [0.03, 0.43]}}, "zinc blende": {"search": "PET-MAD relaxed 51 starts, of which 51 kept this phase, and r²SCAN+rVV10 refined 2.", "r²SCAN+rVV10": {"a_A": 4.354, "volume_per_cation_site_A3": 20.64, "by_element": {"Al": {"coordination": 3.9, "bond_A": 1.884, "bader_charge_e": 2.49}, "Li": {"coordination": 4.0, "bond_A": 2.021, "bader_charge_e": 0.87}, "Si": {"coordination": 3.9, "bond_A": 1.772, "bader_charge_e": 3.14}, "N": {"coordination": 3.9, "bond_A": 1.874, "bader_charge_e": -2.48}}}, "r²SCAN": {"a_A": 4.359}, "PBEsol": {"a_A": 4.365}, "LDA": {"a_A": 4.331}, "gap_eV": {"r²SCAN+rVV10": 2.4, "r²SCAN": 2.44, "PBEsol": 1.81, "LDA": 1.82, "HSE06": 3.08}, "last_filled_and_first_empty_levels'_shifts_from_the_wurtzite_phase_eV": {"HSE06": [0.18, -1.41]}}}, "r²SCAN+rVV10_structure_of_the_wurtzite_phase": {"cell_A": [[9.285, 0.0, 0.0], [0.0, 10.722, 0.0], [0.0, 0.0, 9.908]], "fractional_positions": {"Al": "0.9994 0.9986 0.0011; 0.1669 0.2503 0.0002; 0.0026 0.1666 0.2510; 0.1692 0.4171 0.2488; 0.0006 0.9998 0.5019; 0.1672 0.2489 0.5032; 0.9993 0.1663 0.7518; 0.1671 0.4176 0.7492; 0.9991 0.5010 0.9983; 0.1691 0.7479 0.9994; 0.9945 0.6701 0.2493; 0.1678 0.9149 0.2476; 0.0011 0.5036 0.4983; 0.1680 0.7466 0.5048; 0.0015 0.6693 0.7504; 0.1650 0.9126 0.7494; 0.3336 0.9983 0.0005; 0.4994 0.2498 0.9990; 0.3332 0.1647 0.2485; 0.5009 0.4171 0.2475; 0.5002 0.2498 0.5012; 0.3320 0.1677 0.7506; 0.3321 0.5047 0.9963; 0.4974 0.7489 0.0033; 0.3369 0.6665 0.2438; 0.4992 0.9148 0.2476; 0.5019 0.7464 0.5038; 0.5013 0.9137 0.7497; 0.6665 0.9993 0.0007; 0.8341 0.2523 0.0006; 0.6657 0.1678 0.2495; 0.6661 0.0003 0.5012; 0.8340 0.2494 0.4995; 0.6698 0.1674 0.7525; 0.8332 0.4169 0.7504; 0.6686 0.5022 0.0002; 0.8319 0.7498 0.0030; 0.8329 0.9138 0.2495; 0.6642 0.5044 0.4957; 0.8304 0.7483 0.5004; 0.6609 0.6699 0.7480; 0.8326 0.9152 0.7496", "Si": "0.3341 0.9985 0.5017; 0.4997 0.4161 0.7479; 0.3363 0.4986 0.5025; 0.8309 0.4163 0.2487", "Li": "0.3340 0.6710 0.7519; 0.6678 0.6689 0.2500", "N": "0.0010 0.0024 0.1933; 0.1680 0.2510 0.1930; 0.0019 0.1683 0.4416; 0.1775 0.4196 0.4440; 0.9996 0.0021 0.6914; 0.1659 0.2497 0.6918; 0.9994 0.1676 0.9432; 0.1664 0.4165 0.9399; 0.9912 0.4931 0.1951; 0.1652 0.7479 0.1947; 0.0008 0.6672 0.4396; 0.1782 0.9209 0.4433; 0.9990 0.4990 0.6876; 0.1570 0.7543 0.6871; 0.9997 0.6654 0.9416; 0.1667 0.9177 0.9407; 0.3321 0.0018 0.1903; 0.4978 0.2497 0.1908; 0.3341 0.1578 0.4455; 0.4907 0.4180 0.4408; 0.3335 0.0029 0.6805; 0.5018 0.2568 0.6941; 0.3332 0.1664 0.9397; 0.4988 0.4164 0.9274; 0.3347 0.4966 0.1881; 0.4924 0.7557 0.1911; 0.3333 0.6531 0.4440; 0.4894 0.9223 0.4435; 0.3432 0.4810 0.6786; 0.5060 0.7565 0.6875; 0.3331 0.6665 0.9513; 0.4999 0.9193 0.9397; 0.6670 0.0030 0.1927; 0.8363 0.2572 0.1955; 0.6654 0.1692 0.4410; 0.8335 0.4163 0.4305; 0.6662 0.0042 0.6908; 0.8339 0.2516 0.6894; 0.6678 0.1688 0.9432; 0.8339 0.4169 0.9388; 0.6750 0.4805 0.1884; 0.8418 0.7557 0.1870; 0.6664 0.6660 0.4517; 0.8335 0.9181 0.4424; 0.6571 0.4916 0.6912; 0.8327 0.7485 0.6927; 0.6659 0.6656 0.9400; 0.8326 0.9182 0.9399"}}, "run_times": ["one phase's search with PET-MAD, and its r²SCAN+rVV10 relaxations in our DFT code, 6 runs (96 atoms): 85 to 159 s each on 8 vCPUs (AMD EPYC 9755, Intel Xeon).", "one route's r²SCAN+rVV10 relaxations and elastic bands in our DFT code, with starts and steps from PET-MAD (96 atoms): 668 s on 8 vCPUs (AMD EPYC 9755).", "r²SCAN+rVV10 single points in our DFT code, with a search for lower electronic states and Bader charges (96 atoms): 413 s on 8 vCPUs (AMD EPYC 9755).", "the phases, bands and saddle relaxed again in r²SCAN, in our DFT code, with steps from PET-MAD (96 atoms): 476 s on 8 vCPUs (AMD EPYC 9755).", "r²SCAN single points in our DFT code, with a search for lower electronic states (96 atoms): 141 s on 8 vCPUs (AMD EPYC 9755).", "the phases, bands and saddle relaxed again in PBEsol, in our DFT code, with steps from PET-MAD (96 atoms): 303 s on 8 vCPUs (AMD EPYC 9755).", "PBEsol single points in our DFT code, with a search for lower electronic states (96 atoms): 65 s on 8 vCPUs (AMD EPYC 9755).", "the phases, bands and saddle relaxed again in LDA, in our DFT code, with steps from PET-MAD (96 atoms): 289 s on 8 vCPUs (AMD EPYC 9755).", "LDA single points in our DFT code, with a search for lower electronic states (96 atoms): 51 s on 8 vCPUs (AMD EPYC 9755).", "HSE06 single points in our DFT code, with a search for lower electronic states (96 atoms): 30 s on one H100."]}